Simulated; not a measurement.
{"formula": "SrCaLaBiO6", "space_group": "Pc", "property": "band gap", "method": {"name": "HSE06, without phonons or spin–orbit coupling, but for the values that name the coupling", "program": "dft", "known_error": "In our tests on 150 semiconductors to which it gave 1 to 4 eV, HSE06 missed the measured gap by 0.3 eV on average, and was up to about 1 eV too narrow in ionic ones."}, "notes": ["The change that spin–orbit coupling makes to the gap is from HSE06 made self-consistent with it.", "Coordinates of k are in the reciprocal axes of the conventional cell."], "values": {"band_gap_eV": 3.93, "gap_type": "indirect", "valence_top_at": "zone-boundary point k = (0.5, 0, −1)", "conduction_bottom_at": "Γ", "least_direct_gap_eV": 4.16, "least_direct_gap_at": "Γ", "band_gap_with_spin_orbit_eV": 3.96, "least_direct_gap_with_spin_orbit_eV": 4.17}, "structure": {"cell": {"a": 5.848, "b": 6.068, "c": 10.244, "beta": 124.91}, "sites": [["Sr", "2a", 0, 0.2026, 0], ["Ca", "2a", 0.2636, 0.2455, 0.7499], ["La", "2a", 0.5267, 0.3075, 0.497], ["Bi", "2a", 0.7635, 0.2472, 0.2504], ["O", "2a", 0.1213, 0.2057, 0.4868], ["O", "2a", 0.4259, 0.301, 0.013], ["O", "2a", 0.5271, 0.0657, 0.3085], ["O", "2a", 0.632, 0.474, 0.8147], ["O", "2a", 0.8737, 0.0463, 0.6877], ["O", "2a", 0.9993, 0.4439, 0.201]], "relaxed_in": "r²SCAN", "starting_structure": "a calculated one from the Materials Project"}, "ground_state": {"method": "r²SCAN", "program": "dft", "energy_above_hull_meV_per_atom": 0, "band_gap_eV": 2.92, "band_gap_with_spin_orbit_eV": 2.95, "magnetic_order": "none"}, "run_times": {"this_property": ["HSE06 single point with band energies, 2 runs (20 atoms): 34 s (18 k-points, bands at 2 k-points) and 70 s (36 k-points, bands at 10 k-points) on 16 vCPUs.", "HSE06+SOC single point with band energies (20 atoms, 18 k-points, bands at 2 k-points): 3.2 min on 32 vCPUs (AMD EPYC).", "Together these used 2.2 vCPU-hours."]}}